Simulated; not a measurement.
{"formula": "C9H11NO6S", "space_group": "P-1", "property": "relaxed structure and formation energy", "method": {"name": "r²SCAN+rVV10", "program": "dft", "known_error": "On molecular and organic crystals with hydrogen in our tests, none with a Hubbard U, it put 14 formation energies 0.1 eV per atom below their measured enthalpies, and made volumes 5% too small, on average. Its competing phases and elements may have used any of our builds. Put on one zero, their energies agreed within 0.13 meV per atom in nine of ten, but about one magnetic run in fifty ended in another state."}, "notes": ["The hull is built from a list of measured and predicted phases of these elements, in the same method. Most of those were relaxed by a learned potential and then loosely by DFT, which in a few left the potential's cell as it was.", "The formation energy leaves out zero-point energy, which matters with so much hydrogen, and in our tests those of compounds rich in N–H bonds lay 0.06 to 0.19 eV per atom below their measured enthalpies.", "The cohesive energy is relative to free atoms, and not to free molecules.", "An organic compound can lie far above the hull and still keep, since its bonds change only over high barriers.", "The groups are judged by their atoms' distances, and leave out bonds to metals.", "A label such as C1 counts that element's sites, in the structure's order.", "The formation energy is relative to graphite, H₂ molecules, O₂ molecules, N₂ molecules and orthorhombic S₈.", "Our list of phases has no other structure of this formula, so none was compared.", "In a crystal of molecules, the gap in r²SCAN+rVV10 was typically 35 to 45% narrower than by G₀W₀ in our tests."], "structure": {"cell": {"a": 6.453, "b": 8.016, "c": 10.714, "alpha": 100.18, "beta": 102.31, "gamma": 106.64}, "sites": [["C", "2i", 0.0327, 0.195, 0.2474], ["C", "2i", 0.0575, 0.3662, 0.2275], ["C", "2i", 0.1025, 0.1775, 0.3733], ["C", "2i", 0.1979, 0.3302, 0.4817], ["C", "2i", 0.2225, 0.5016, 0.4556], ["C", "2i", 0.2704, 0.3203, 0.6129], ["C", "2i", 0.3219, 0.6612, 0.5593], ["C", "2i", 0.364, 0.476, 0.7126], ["C", "2i", 0.3898, 0.6454, 0.6869], ["H", "2i", 0.0037, 0.3904, 0.1316], ["H", "2i", 0.0408, 0.9194, 0.8373], ["H", "2i", 0.0875, 0.0455, 0.3904], ["H", "2i", 0.1582, 0.6333, 0.3084], ["H", "2i", 0.1832, 0.262, 0.9217], ["H", "2i", 0.257, 0.191, 0.6336], ["H", "2i", 0.2809, 0.1553, 0.0142], ["H", "2i", 0.4242, 0.4715, 0.8139], ["H", "2i", 0.4186, 0.9184, 0.6066], ["H", "2i", 0.4629, 0.698, 0.0466], ["H", "2i", 0.4653, 0.7663, 0.7671], ["O", "2i", 0.0881, 0.7674, 0.1959], ["O", "2i", 0.2327, 0.9488, 0.0552], ["O", "2i", 0.3062, 0.6682, 0.0639], ["O", "2i", 0.3179, 0.2683, 0.9875], ["O", "2i", 0.3452, 0.8176, 0.5259], ["O", "2i", 0.4919, 0.9301, 0.25], ["N", "2i", 0.1502, 0.5107, 0.3288], ["S", "2i", 0.2808, 0.8399, 0.1454]], "relaxed_in": "r²SCAN+rVV10", "before_relaxation": {"source": "a measured one from the Crystallography Open Database", "space_group": "P-1", "cell": {"a": 6.554, "b": 8.06, "c": 11.337, "alpha": 100.07, "beta": 106.34, "gamma": 105.71}, "sites": [["C", "2i", 0.0242, 0.2131, 0.2325], ["C", "2i", 0.0574, 0.3862, 0.221], ["C", "2i", 0.0881, 0.1863, 0.3506], ["C", "2i", 0.1857, 0.3319, 0.4613], ["C", "2i", 0.2174, 0.5052, 0.4447], ["C", "2i", 0.2554, 0.314, 0.5864], ["C", "2i", 0.3169, 0.6584, 0.5504], ["C", "2i", 0.35, 0.4628, 0.6875], ["C", "2i", 0.381, 0.6351, 0.6707], ["H", "2i", 0.0132, 0.4059, 0.1388], ["H", "2i", 0.0426, 0.8858, 0.8416], ["H", "2i", 0.0666, 0.068, 0.3587], ["H", "2i", 0.1697, 0.6324, 0.3146], ["H", "2i", 0.212, 0.254, 0.9316], ["H", "2i", 0.2366, 0.1987, 0.6001], ["H", "2i", 0.314, 0.171, 0.015], ["H", "2i", 0.3962, 0.4497, 0.7717], ["H", "2i", 0.402, 0.8998, 0.5915], ["H", "2i", 0.4287, 0.7071, 0.0572], ["H", "2i", 0.4469, 0.7363, 0.7432], ["O", "2i", 0.0966, 0.7748, 0.1907], ["O", "2i", 0.2516, 0.9643, 0.0741], ["O", "2i", 0.3066, 0.679, 0.0715], ["O", "2i", 0.3365, 0.2628, 0.9869], ["O", "2i", 0.3423, 0.8169, 0.5233], ["O", "2i", 0.4983, 0.9261, 0.2604], ["N", "2i", 0.1504, 0.5239, 0.3243], ["S", "2i", 0.2886, 0.8469, 0.1528]]}}, "values": {"formation_energy_eV_per_atom": -0.525, "energy_above_hull_meV_per_atom": 162, "cohesive_energy_eV_per_atom": 4.81, "band_gap_eV": 2.35, "gap_is_direct": false, "least_direct_gap_eV": 2.44, "density_g_per_cm3": 1.73, "volume_Å3_per_atom": 8.96, "magnetic_order": "none", "covalent_groups_of_non_metals_per_formula_unit": {"C9H8NO": 1, "H2O": 1, "HSO4": 1}, "dimensions_of_bonding": 0, "is_polar": false, "nearest_neighbours_Å": {"H–O": 0.98, "H–N": 1.03, "C–H": 1.08, "C–N": 1.33, "C–O": 1.34, "C–C": 1.37, "O–S": 1.46}, "neighbours": {"C1, C3, C6, C8 and C9": "1 H at 1.08 to 1.09 Å and 2 C at 1.37 to 1.41 Å (C–C–C 119 to 122°)", "C2": "1 H at 1.08 Å, 1 N at 1.33 Å and 1 C at 1.39 Å (N–C–C 120°)", "C4": "3 C (2 at 1.41 and 1 at 1.42 Å)", "C5": "1 N at 1.36 Å and 2 C at 1.42 Å", "C7": "1 O at 1.34 Å and 2 C at 1.38 and 1.42 Å", "H1, H2, H3, H6, H8 and H11": "1 C at 1.08 to 1.09 Å", "H4": "1 N at 1.03 Å, facing 1 O at 1.82 Å (N–H···O 151°)", "H5": "1 O at 0.98 Å, facing 1 O at 1.85 Å (O–H···O 174°)", "H7 and H9": "1 O at 0.98 to 0.99 Å, facing 1 O at 1.65 to 1.75 Å (O–H···O 171 to 175°)", "H10": "1 O at 1.04 Å, facing 1 O at 1.50 Å (O–H···O 176°)", "O1, O2 and O6": "1 S at 1.46 to 1.47 Å", "O3": "1 H at 1.04 Å and 1 S at 1.56 Å", "O4": "2 H at 0.98 Å (106° apart)", "O5": "1 H at 0.99 Å and 1 C at 1.34 Å", "N": "1 H at 1.03 Å and 2 C at 1.33 and 1.36 Å (C–N–C 123°)", "S": "4 O (2 at 1.46, 1 at 1.47 and 1 at 1.56 Å)"}, "lowest_mixture_of_other_formulas": [{"formula": "NH4HCO3", "space_group": "Pccn", "share_of_atoms": 0.357, "formation_energy_eV_per_atom": -0.965, "structure_is_from": "the Materials Project"}, {"formula": "H2O", "space_group": "R-3", "share_of_atoms": 0.321, "formation_energy_eV_per_atom": -1.067, "structure_is_from": "the Materials Project"}, {"formula": "C", "share_of_atoms": 0.286}, {"formula": "S", "share_of_atoms": 0.036}], "energy_above_that_mixture_meV_per_atom": 162}, "measured": ["Measured at 180 K: a = 6.554 Å, b = 8.060 Å, c = 11.337 Å, α = 100.07°, β = 106.34° and γ = 105.71° (Damous et al., Acta Crystallographica E, 2013; COD 2238502). The relaxed volume is 5.8% smaller. In the measured cell, the relaxed fractional coordinates put every atom but H within 0.28 Å of its measured place, and every H within 0.45 Å. A measured place of H is often rough, above all where it was found with X-rays, which hardly see H and put it too near the atom that it is bonded to."], "notes_on_the_results": {"notes": ["DFT reaches this structure both by itself and after a learned potential has taken the relaxation's first steps. No distortion of lower symmetry was looked for, except any that an order of spins or orbitals brings, so the crystal may be unstable against one.", "Its volume ends 6% smaller than in the measured structure from which it began. The calculation leaves out thermal and zero-point expansion.", "The strongest bonds, judged by their lengths, form separate C₉H₈ON, HSO₄ and H₂O groups, and the shortest contact between those is H–O at 1.50 Å. Between atoms other than H it is O–O at 2.53 Å.", "No moments survive from a start with parallel spins.", "The band gap is indirect, from the zone-boundary point k = (0, 0.5, 0) to the zone-boundary point k = (0.5, 0, −0.5). The least direct gap lies at a point near k = (0.25, 0.07, −0.25). Here k is in the reciprocal axes of the conventional cell."]}, "run_times": {"relaxation_and_ground_state": ["The learned potential PET-MAD, first guess at the structure, which DFT may not use (56 atoms): 52 s on 4 vCPUs (AMD EPYC).", "r²SCAN+rVV10 single point, 2 runs (56 atoms, spin-polarised): 15 s (18 k-points) and 26 s (24 k-points) on 16 vCPUs (Intel Xeon).", "r²SCAN+rVV10 relaxation, 5 runs (56 atoms): from 11 s (24 k-points, 2 steps) to 48 s (18 k-points, 12 steps) on 16 vCPUs (Intel Xeon), summing to 2.8 min.", "r²SCAN+rVV10 single point with band energies, 2 runs (56 atoms, 24 k-points): 50 s (bands at 92 k-points) and 52 s (bands at 90 k-points) on 16 vCPUs (Intel Xeon).", "Together these used 86 vCPU-minutes."]}}